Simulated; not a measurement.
{"material": "amorphous Si₇₉B₁₁Al₁₀ oxynitride with 17% N", "family": "silicate glasses and oxynitrides", "design": {"base": "Si", "second": "B", "second_percent": 11, "third": "Al", "third_percent": 10, "fourth": null, "fourth_percent": 0, "nitrogen": 17}, "nominal_atomic_percent": {"Al": 3.64, "B": 4.01, "N": 10.81, "O": 52.78, "Si": 28.76}, "method": "One cell of this glass, which learned potentials quenched from the melt and DFT then relaxed. One cell's values scatter about the glass's. Springs kept the hot anions from pairing. So fast a quench leaves more disorder than a real glass has, and the composition may really crystallise or unmix. VASP then calculated the cells in r²SCAN+rVV10 at one k-point, without spin. A cell counts as relaxed if no force is over 0.15 eV/Å. A learned potential proposes how the ions follow a strain or a field, and directions in which it slides are pinned. That can leave one cell's modulus a fifth too high. The moduli are Voigt's averages, an upper bound. Neighbours are counted within 1.32 times the cation's usual distance to its three nearest anions, and their means are over the cations. The mean bond length averages each kind of bond's median. The formation energy is from the elements' crystals and molecules, whose runs had their own cutoff and k-meshes, with no correction. The electrons' responses are plain r²SCAN's. The spectrum is of independent electrons on a finer mesh, with the empty bands raised by HSE06's shift. Tauc's line is fitted where α is 30,000 to 200,000 per cm, and no gap is given where it ends well below the cells' lowest transitions. The index is at 633 nm, from ε∞ in a finite field, with that spectrum's dispersion.", "check_against_measurements": {"summary": "Against measurements on dense films and bulk glasses of oxides and oxynitrides, this method's mean error, and its root-mean-square error in a change, were: density 1% low and 5% (45 cases); Young's modulus 18% low and 21% (29 cases); index 1% high and 3% (34 cases); dielectric constant κ 3% low and 37% (76 cases); Tauc gap 13% low and 23% (31 cases, and 1 with no value). Over amorphous materials of all sorts, they were 1% high and 2% for 50 bond lengths, and 1% high and 13% for 53 coordination numbers. No formation energy or thermal conductivity was compared.", "properties": {"density": {"bar": "met", "least_change_taken_as_resolved": "12%"}, "Young's modulus": {"bar": "missed, with an error in a change of 21% (23% among films), against a bar of 11% and 64% for predicting no change", "least_change_taken_as_resolved": "26%"}, "refractive index": {"bar": "missed, with an error in a change of 4.1% among films, against a bar of 3.5% and 19% for predicting no change", "least_change_taken_as_resolved": "7%"}, "dielectric constant κ": {"bar": "missed, with an error in a change of 37% (45% among films), against a bar of 15% and 90% for predicting no change", "least_change_taken_as_resolved": "57%"}, "Tauc gap": {"bar": "missed, with an error in a change of 23%, against a bar of 9% and 39% for predicting no change", "least_change_taken_as_resolved": "26%"}, "mean bond length": {"bar": "missed, with an error in a change of 2.7% among films, against a bar of 2% and 22% for predicting no change", "least_change_taken_as_resolved": "4%"}, "mean coordination number": {"bar": "missed, with an error in a change of 13% (15% among films), against a bar of 10% and 69% for predicting no change", "least_change_taken_as_resolved": "17%"}}}, "caution": "Some of these results are doubtful; see the notes after them.", "atoms_in_the_cell": {"Al": 4, "B": 4, "N": 10, "O": 51, "Si": 27}, "density_g_per_cm3": 2.343, "youngs_modulus_gpa": 89.451, "mean_coordination": 3.914, "mean_bond_length_angstrom": 1.635, "formation_energy_ev_per_atom": -2.581, "static_dielectric_constant": 4.672, "refractive_index": 1.554, "tauc_gap_ev": 6.262, "bulk_modulus_gpa": 58.776, "shear_modulus_gpa": 35.885, "electronic_dielectric_constant": 2.382, "hse06_gap_between_levels_at_gamma_ev": 4.816, "failures": [], "structure_from_the_learned_potential": {"cubic_cell_side_angstrom": 11.01, "positions_angstrom": {"Al": [[0.127, 8.802, 5.342], [10.207, 3.901, 2.974], [2.453, 3.49, 3.289], [4.929, 4.744, 2.236]], "B": [[2.525, 3.621, 8.204], [4.714, 1.847, 2.187], [0.045, 2.2, 6.24], [7.755, 10.884, 4.349]], "N": [[6.074, 2.411, 10.003], [7.771, 4.251, 8.145], [7.264, 4.494, 10.944], [7.906, 0.079, 2.991], [10.125, 5.128, 7.059], [5.387, 3.009, 1.73], [7.535, 7.157, 3.915], [10.93, 0.832, 6.682], [8.32, 0.774, 5.41], [9.961, 4.686, 9.845]], "O": [[9.535, 4.537, 1.553], [5.823, 9.09, 2.588], [7.52, 3.389, 5.361], [8.615, 9.053, 10.003], [5.69, 3.428, 7.354], [3.402, 2.568, 8.008], [1.561, 3.525, 9.146], [4.066, 0.407, 10.081], [10.206, 0.794, 1.559], [6.599, 7.248, 10.199], [2.205, 0.113, 8.188], [1.248, 9.405, 6.501], [0.904, 8.768, 3.801], [3.454, 9.444, 1.567], [0.791, 3.349, 3.077], [5.349, 7.676, 4.778], [10.164, 7.233, 5.194], [8.682, 6.773, 8.653], [3.051, 3.891, 4.852], [5.01, 0.584, 1.782], [8.618, 10.718, 7.888], [1.269, 4.904, 0.266], [1.138, 6.445, 2.442], [4.122, 10.56, 3.94], [7.925, 2.017, 1.015], [5.543, 5.146, 3.769], [5.322, 5.038, 9.455], [2.619, 4.721, 7.378], [1.298, 0.407, 10.684], [0.025, 2.59, 10.973], [7.027, 9.803, 4.869], [2.837, 7.02, 0.565], [6.582, 5.674, 6.108], [1.076, 5.45, 5.27], [9.692, 9.615, 5.725], [6.853, 10.906, 9.872], [3.574, 1.957, 3.181], [1.189, 2.917, 6.378], [5.392, 0.878, 7.908], [2.32, 0.616, 5.494], [5.255, 5.943, 1.06], [9.04, 2.518, 3.321], [4.644, 1.704, 5.594], [2.581, 9.265, 10.117], [9.627, 0.446, 10.105], [10.047, 2.852, 5.58], [9.877, 7.646, 2.61], [9.667, 5.259, 4.128], [8.843, 6.69, 0.241], [3.105, 4.732, 2.14], [0.946, 8.707, 1.153]], "Si": [[6.484, 8.585, 3.989], [3.623, 0.914, 4.618], [8.419, 10.569, 9.474], [2.086, 5.787, 1.31], [8.66, 2.32, 4.95], [4.611, 10.134, 2.436], [0.452, 3.953, 10.242], [8.204, 7.514, 9.999], [0.476, 7.953, 2.511], [1.977, 4.291, 5.953], [9.393, 10.972, 6.482], [4.694, 2.112, 7.154], [8.739, 1.197, 2.184], [2.473, 8.614, 0.578], [6.031, 5.826, 10.71], [6.663, 2.893, 0.549], [1.438, 10.966, 6.755], [9.213, 5.231, 8.38], [10.819, 1.003, 0.054], [7.001, 4.22, 6.632], [5.564, 0.831, 9.526], [10.53, 5.65, 5.633], [6.197, 6.281, 4.657], [8.956, 5.064, 0.192], [9.172, 6.891, 3.832], [2.536, 10.858, 9.749], [6.434, 3.853, 9.14]]}}, "structure_relaxed_by_dft": {"cubic_cell_side_angstrom": 10.976, "positions_angstrom": {"Al": [[0.136, 8.795, 5.307], [10.174, 3.883, 2.975], [2.449, 3.466, 3.283], [4.913, 4.733, 2.243]], "B": [[2.522, 3.605, 8.183], [4.702, 1.838, 2.176], [0.046, 2.212, 6.214], [7.706, 10.856, 4.354]], "N": [[6.045, 2.401, 9.975], [7.759, 4.227, 8.116], [7.242, 4.478, 10.904], [7.862, 0.072, 2.999], [10.113, 5.107, 7.037], [5.376, 3.002, 1.734], [7.504, 7.14, 3.923], [10.887, 0.85, 6.666], [8.267, 0.798, 5.41], [9.931, 4.659, 9.821]], "O": [[9.495, 4.529, 1.568], [5.809, 9.046, 2.565], [7.498, 3.424, 5.318], [8.612, 9.026, 9.987], [5.681, 3.402, 7.32], [3.398, 2.553, 7.976], [1.552, 3.495, 9.118], [4.055, 0.397, 10.055], [10.179, 0.761, 1.572], [6.58, 7.236, 10.171], [2.203, 0.13, 8.158], [1.231, 9.373, 6.499], [0.919, 8.757, 3.773], [3.434, 9.412, 1.543], [0.789, 3.324, 3.076], [5.3, 7.652, 4.76], [10.133, 7.231, 5.187], [8.66, 6.743, 8.637], [3.061, 3.887, 4.834], [4.996, 0.578, 1.763], [8.601, 10.649, 7.857], [1.266, 4.873, 0.275], [1.127, 6.423, 2.436], [4.106, 10.508, 3.916], [7.908, 1.996, 1.003], [5.534, 5.114, 3.778], [5.304, 5.027, 9.417], [2.621, 4.718, 7.369], [1.303, 0.39, 10.665], [0.025, 2.573, 10.967], [6.968, 9.781, 4.881], [2.83, 6.984, 0.55], [6.541, 5.68, 6.126], [1.093, 5.466, 5.252], [9.665, 9.627, 5.634], [6.841, 10.867, 9.846], [3.554, 1.942, 3.166], [1.191, 2.928, 6.351], [5.383, 0.858, 7.877], [2.295, 0.613, 5.465], [5.246, 5.932, 1.074], [9.0, 2.512, 3.299], [4.634, 1.679, 5.563], [2.575, 9.217, 10.052], [9.604, 0.457, 10.065], [10.017, 2.859, 5.536], [9.839, 7.641, 2.604], [9.643, 5.253, 4.121], [8.822, 6.67, 0.254], [3.096, 4.711, 2.141], [0.931, 8.673, 1.118]], "Si": [[6.447, 8.562, 3.985], [3.605, 0.895, 4.592], [8.401, 10.532, 9.444], [2.081, 5.76, 1.31], [8.621, 2.331, 4.926], [4.598, 10.093, 2.41], [0.45, 3.927, 10.216], [8.184, 7.494, 9.979], [0.474, 7.935, 2.49], [1.99, 4.301, 5.937], [9.355, 10.951, 6.452], [4.686, 2.092, 7.122], [8.707, 1.175, 2.181], [2.464, 8.576, 0.551], [6.005, 5.816, 10.679], [6.643, 2.878, 0.552], [1.424, 10.94, 6.737], [9.196, 5.207, 8.352], [10.792, 0.986, 0.067], [6.976, 4.217, 6.614], [5.548, 0.82, 9.496], [10.51, 5.648, 5.615], [6.162, 6.265, 4.664], [8.93, 5.044, 0.197], [9.139, 6.885, 3.826], [2.533, 10.817, 9.712], [6.423, 3.841, 9.12]]}}, "notes_on_the_results": {"known_limit": "Over the 6 cells of amorphous Si₇₉B₁₁Al₁₀ oxynitride with 17% N, 2 of the 24 B atoms have only two neighbours. The learned potential's fast quench often leaves such atoms, so boron's coordination here, and the properties that depend on it, needn't be a real glass's."}, "run_times": ["melt and quench on the learned potential PET-MAD-S 1.6 (with VASP's single points, to correct its pressure), 6 runs (96 to 104 atoms): 3,167 to 3,645 s each on 4 vCPUs (Intel Xeon).", "r²SCAN+rVV10 relaxation in VASP, 6 runs (96 to 104 atoms): 293 to 505 s each on 16 vCPUs (AMD EPYC).", "r²SCAN response to a field in VASP, 4 runs (96 to 99 atoms): 1,076 to 1,813 s each on 16 vCPUs (AMD EPYC).", "r²SCAN response to a field in VASP (again, by damped steps, as the Born charges had missed their sum rule), 4 runs (96 to 99 atoms): 1,538 to 3,022 s each on 16 vCPUs (AMD EPYC).", "r²SCAN+rVV10 force constants in VASP, 4 runs (96 to 99 atoms): 400 to 775 s each on 16 vCPUs (AMD EPYC).", "r²SCAN+rVV10 elastic constants in VASP, 6 runs (96 to 104 atoms): 730 to 1,200 s each on 16 vCPUs (AMD EPYC, Intel Xeon).", "HSE06 levels in VASP, 4 runs (96 to 99 atoms): 84 to 132 s each on 16 vCPUs (AMD EPYC, Intel Xeon).", "r²SCAN optical spectrum in VASP, 4 runs (96 to 99 atoms): 399 to 890 s each on 16 vCPUs (AMD EPYC)."]}